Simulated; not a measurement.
{"formula": "WMo2", "space_group": "P-1", "property": "orbital make-up of the electronic states", "method": {"name": "r²SCAN, with Löwdin's projections of the states", "program": "our DFT code", "known_error": "In our tests on 61 crystals, our DFT code and VASP agreed within 0.05 eV on a centre and 1 point on a share nine times in ten, but another choice of orbitals often changes a share by 10 to 60% of itself, and typically moves a centre by 0.1 eV, or by 0.3 for an early metal's d and 0.7 for a metal's p."}, "notes": ["Our DFT code projects the states on free atoms' orbitals, made orthogonal by Löwdin's method, and our own script averages over energy, so counts and shares are approximate.", "A shell's centre is the mean energy of the middle 80% of its filled states, over all its element's atoms, and its marks are the means around their 10% and 90% points. Its count includes its share of the bonds, so a formally empty shell has one too.", "Energies are from the Fermi level, and states are counted down to −17 eV. A shell may have gaps between its marks, so its centre is a mean and needn't be a level. Weight in a distant band can pull a mark far out, and the centre too.", "Densities of states are of both spins, and are converged to about 5%, except beside narrow peaks and in dips. Those at the Fermi level are averaged over about 0.1 eV, so beside a steep edge they take in its tail.", "The rest of the states lies in shells that aren't named, such as most elements' outer s, or in no orbital, as between the atoms. Most metals' empty p shells aren't projected on, so their neighbours' counts and shares take in part of that weight.", "These states are calculated without spin–orbit coupling, which would split W 5d."], "values": {"filled_shells": {"W 5d": {"electrons_per_atom": 4.9, "centre_eV": -3.13, "lower_mark_eV": -5.1, "upper_mark_eV": -1.2}, "Mo 4d": {"electrons_per_atom": 5.2, "centre_eV": -3.04, "lower_mark_eV": -5.0, "upper_mark_eV": -1.2}}, "states_at_the_fermi_level_per_eV_per_atom": 0.48, "mean_states_per_eV_per_atom_in_ranges_from_the_fermi_level": {"−1.5 to 0 eV": 0.52, "−0.3 to 0 eV": 0.46, "0 to 0.3 eV": 0.6, "0 to 1.5 eV": 0.87}, "shares_at_the_fermi_level_percent": {"Mo 4d": 62, "W 5d": 25, "the rest": 13}, "states_at_the_fermi_level_per_eV_per_atom_of_its_element": {"W 5d": 0.36, "Mo 4d": 0.44}}, "structure": {"cell": {"a": 2.734, "b": 5.235, "c": 6.882, "alpha": 78.05, "beta": 82.38, "gamma": 79.99}, "sites": [["W", "2i", 0.0846, 0.0831, 0.1669], ["Mo", "2i", 0.2518, 0.2498, 0.5], ["Mo", "2i", 0.4176, 0.4165, 0.8332]], "relaxed_in": "r²SCAN", "starting_structure": "a calculated one from the Alexandria database"}, "ground_state": {"method": "r²SCAN", "program": "our DFT code", "energy_above_hull_meV_per_atom": 5, "magnetic_order": "none"}, "notes_on_the_results": {"notes": ["Within 1.5 eV of the Fermi level the density of states, per eV and atom and averaged over about 0.1 eV, is highest (1.13) at the upper end of that range. Within 1.5 eV of the Fermi level it is lowest (0.40) at −0.65 eV."]}, "run_times": {"this_property": ["Our DFT code, r²SCAN single point with density of states (6 atoms, 546 k-points, 3,120-point k-mesh for the density of states): 35 s on 16 vCPUs (AMD EPYC)."]}}